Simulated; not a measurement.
{"formula": "GdInO3", "space_group": "Pnma", "property": "electric field gradients and quadrupole couplings", "method": {"name": "r²SCAN", "program": "dft", "known_error": "In our tests on 74 crystals, none a known magnet or with a U, 83 quadrupole couplings lay typically 10% from the measured ones, but small ones can be far off, and in four salts with nearly degenerate d orbitals Fe's Mössbauer splittings were mostly 1.6 to 3 times too large."}, "notes": ["The gradients are for atoms at rest. Vzz is the tensor's principal value of largest size. A coupling is the size of eQVzz/h, for the isotope's tabulated quadrupole moment Q (Stone, IAEA, INDC(NDS)-0833, 2021). A site's number counts its element's sites in the structure's order.", "Spin–orbit coupling is left out, which can move the gradients at and beside Gd and In. In our tests it moved some heavy elements' by next to nothing, and Bi's in Bi₂Se₃ by over half.", "The gradient at Gd is less sure than the known error says: in our tests on three metals, Gd's was 0.4 to 1.6 times the measured one.", "The gradients are those of the magnetic state, whose order, uneven filling of the orbitals or slight distortion can give a site a gradient or an asymmetry that the structure's symmetry forbids. Where it makes a site's atoms differ, the largest is given. An NQR line leaves out the hyperfine field of that order, which would split it.", "The remaining notes are on the crystal's structure and ground state.", "The gap in r²SCAN is typically 20 to 30% too narrow, by our tests.", "r²SCAN can choose the wrong magnetic order, or give one to a crystal that really has none."], "caution": "The crystal's structure or ground state is in some doubt; see the notes after the results.", "structure": {"cell": {"a": 5.863, "b": 8.125, "c": 5.542}, "sites": [["Gd", "4c", 0.0637, 0.25, 0.4786], ["In", "4a", 0, 0, 0], ["O", "4c", 0.4379, 0.25, 0.6361], ["O", "8d", 0.1919, 0.5704, 0.6879]], "relaxed_in": "r²SCAN", "starting_structure": "a guess, made by putting other elements into a known structure and scaling its cell"}, "values": {"sites": {"Gd": {"Vzz_1e21_V_per_m2": -20.2, "asymmetry": 0.7, "isotope": "155Gd", "quadrupole_coupling_size_MHz": 622, "highest_NQR_line_MHz": 335}, "In": {"Vzz_1e21_V_per_m2": 4.02, "asymmetry": 0.75, "Vzz_axis": "at 81° to its shortest bond (to O)", "isotope": "115In", "quadrupole_coupling_size_MHz": 75.1, "highest_NQR_line_MHz": 11.9}, "O1": {"Vzz_1e21_V_per_m2": 4.87, "asymmetry": 0.27, "isotope": "17O", "quadrupole_coupling_size_MHz": 3.02, "highest_NQR_line_MHz": 0.892}, "O2": {"Vzz_1e21_V_per_m2": 5.02, "asymmetry": 0.31, "isotope": "17O", "quadrupole_coupling_size_MHz": 3.1, "highest_NQR_line_MHz": 0.914}}}, "ground_state": {"method": "r²SCAN", "program": "dft", "energy_above_hull_meV_per_atom": 26, "magnetic_order": "antiferromagnetic", "kind_of_order_is_decided_in_this_method": false}, "notes_on_the_results": {"notes": ["By Löwdin's projections, In's p orbital along the axis of Vzz holds 0.40 electrons, and the two across it 0.43 each on average. These counts move charge from anions to cations, so they compare only between sites with like neighbours, and to about 0.03 electron. In our tests an imbalance of under 0.2 electron followed the gradient poorly.", "The remaining notes are on the crystal's structure and ground state.", "The crystal lies 26 meV per atom above another structure of this formula, a measured one (COD 7237332) in space group P6_3cm.", "The magnetic order is undecided, since the lowest states are too close to rank with confidence."]}, "run_times": {"this_property": ["r²SCAN single point with electric field gradients (20 atoms, 150 k-points, spin-polarised): 37 s on 16 vCPUs (AMD EPYC).", "r²SCAN single point (20 atoms, 150 k-points, spin-polarised): 53 s on 16 vCPUs (AMD EPYC).", "Together these used 24 vCPU-minutes."]}}